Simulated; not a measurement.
{"formula": "KYW2O8", "space_group": "C2/c", "property": "Seebeck coefficient against doping and temperature", "of": {"carriers": "holes"}, "method": {"name": "Boltzmann equation at a constant relaxation time, on r²SCAN's bands with spin–orbit coupling", "program": "The DFT code and BoltzTraP2 26.3.1", "known_error": "In our only tests with gaps over 1 eV in r²SCAN, on three oxides and TiCoSb, whose gaps reach 2.2 eV, it fell short of all 14 measured coefficients, typically by a third."}, "notes": ["BoltzTraP2 interpolated the bands from 170 k-points that symmetry leaves distinct, and misses further points near the edges by about 1 meV.", "Each mass is that of one parabolic band with as many holes and the same conductivity or Seebeck coefficient.", "The values without an axis are for grains of all orientations side by side. In so low a symmetry the axes are the conductivity's principal ones, which are found anew at each doping and temperature.", "While one sign of carrier conducts, the coefficient depends on how the relaxation time changes with energy, and not on its length. The second set of values has scattering in proportion to the density of states, which in doped crystals missed measurements by more, nearly always falling short, and sometimes had the wrong sign.", "Doping only moves the Fermi level in the static crystal's bands, which is crude at 10²¹ per cm³. Phonon drag and polarons are left out, and whether the crystal can be so doped or so heated isn't calculated.", "The remaining notes are on the crystal's structure and ground state.", "In a wide-gap oxide of Ti, V, Nb, Ta, Mo or W, the gap in r²SCAN is typically 0 to 15% below the measured edge of absorption, by our tests."], "caution": "Some of these results are doubtful; see the notes after them.", "values": {"net_doping_per_cm3": [1e+18, 1e+19, 1e+20, 1e+21], "seebeck_coefficient_microvolt_per_K": {"300 K": [748, 550, 351, 154], "600 K": [804, 606, 407, 210], "900 K": [844, 645, 447, 250]}, "seebeck_coefficient_with_scattering_by_density_of_states_microvolt_per_K": {"300 K": [722, 524, 326, 135], "600 K": [781, 583, 384, 186], "900 K": [818, 620, 421, 223]}, "seebeck_coefficient_by_axis_microvolt_per_K": {"best conducting": {"300 K": [755, 556, 358, 160], "600 K": [805, 607, 408, 209], "900 K": [840, 642, 443, 245]}, "second": {"300 K": [734, 536, 337, 135], "600 K": [787, 588, 390, 192], "900 K": [829, 630, 432, 235]}, "third": {"300 K": [774, 576, 380, 199], "600 K": [864, 665, 467, 271], "900 K": [900, 702, 503, 305]}}, "conductivity_over_relaxation_time_1e18_per_ohm_m_s": {"300 K": [0.0051, 0.051, 0.51, 4.6], "600 K": [0.0035, 0.035, 0.34, 3.2], "900 K": [0.0025, 0.025, 0.25, 2.3]}, "conductivity_over_relaxation_time_by_axis_1e18_per_ohm_m_s": {"best conducting": {"300 K": [0.0085, 0.084, 0.84, 8.0], "600 K": [0.0059, 0.059, 0.59, 5.5], "900 K": [0.0042, 0.042, 0.42, 3.9]}, "second": {"300 K": [0.0059, 0.059, 0.59, 5.0], "600 K": [0.0035, 0.035, 0.35, 3.1], "900 K": [0.0023, 0.023, 0.23, 2.1]}, "third": {"300 K": [0.00096, 0.0096, 0.095, 0.91], "600 K": [0.00095, 0.0095, 0.095, 0.95], "900 K": [0.00089, 0.0089, 0.089, 0.89]}}, "fermi_level_below_the_valence_band_top_eV": {"300 K": [-0.17, -0.11, -0.05, 0.02], "600 K": [-0.4, -0.28, -0.16, -0.03], "900 K": [-0.64, -0.46, -0.28, -0.1]}, "conductivity_mass_in_electron_masses": {"300 K": [5.5, 5.5, 5.6, 6.1], "600 K": [8.1, 8.1, 8.2, 8.9], "900 K": [11, 11, 11, 12]}, "seebeck_mass_in_electron_masses": {"300 K": [7.2, 7.2, 7.1, 6.3], "600 K": [5.5, 5.5, 5.5, 5.2], "900 K": [5.0, 5.0, 5.0, 4.9]}, "highest_power_factor_over_relaxation_time_1e10_W_per_m_K2_s": {"300 K": 11, "600 K": 14, "900 K": 14}, "doping_at_that_power_factor_per_cm3": {"300 K": 7e+20, "600 K": 1e+21, "900 K": 1e+21}, "seebeck_coefficient_at_that_power_factor_microvolt_per_K": {"300 K": 186, "600 K": 210, "900 K": 250}, "gap_of_these_bands_eV": 4.09}, "structure": {"cell": {"a": 10.662, "b": 10.365, "c": 7.551, "beta": 130.82}, "sites": [["K", "4e", 0, 0.2009, 0.25], ["Y", "4e", 0, 0.7722, 0.25], ["W", "8f", 0.1966, 0.5007, 0.736], ["O", "8f", 0.0236, 0.3919, 0.9707], ["O", "8f", 0.126, 0.0812, 0.6881], ["O", "8f", 0.1912, 0.4245, 0.4435], ["O", "8f", 0.2253, 0.1573, 0.126]], "relaxed_in": "r²SCAN", "starting_structure": "a calculated one from the Materials Project"}, "ground_state": {"method": "r²SCAN", "program": "dft", "energy_above_hull_meV_per_atom": 0, "magnetic_order": "none"}, "notes_on_the_results": {"notes": ["The holes are so heavy that they may hop rather than move in bands, which the calculation assumes.", "The bands have a gap of 4.09 eV, against a gap of 4.11 eV without spin–orbit coupling.", "Within 0.3 eV of their top, the valence bands have maxima at the zone-boundary point k = (0, 1, 0) (one valley), at Γ (one valley, 0.13 eV lower), at the zone-boundary point k = (0, 1, 0) (one valley, 0.16 eV lower), at a point near k = (0, 0.23, 0) (one valley, 0.17 eV lower) and further off at other points. Here k is in the reciprocal axes of the conventional cell. Valleys with a barrier of under 15 meV between them count as one.", "The highest power factor is sought among the dopings of 10¹⁷ to 10²¹ per cm³ that give the coefficient the carriers' own sign, and leave the Fermi level within 0.5 eV of the gap. At 600 and 900 K it is still rising at one of those limits.", "The remaining notes are on the crystal's structure and ground state.", "Learned potentials relaxed some other structures of this formula and put them higher, and DFT didn't calculate them, so one may still be lower."]}, "run_times": {"this_property": ["r²SCAN+SOC single point with band energies, 2 runs (24 atoms, 3×3×3 k-mesh): 21 s (bands at 39 k-points) and 79 s (bands at 155 k-points) on 16 vCPUs (AMD EPYC).", "BoltzTraP2, band interpolation and Boltzmann transport (24 atoms, 27 bands, 170 irreducible k-points): 6 s on 4 vCPUs (AMD EPYC).", "BoltzTraP2, band interpolation and search for valleys (24 atoms, 27 bands, 170 irreducible k-points): 2 s on 4 vCPUs (AMD EPYC).", "Together these used 27 vCPU-minutes."]}}